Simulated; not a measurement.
{"material": "amorphous SiO₂/largely crystalline HfO₂ with an oxide layer of 75% Mg and 25% Sr", "family": "dipole layers between amorphous silica and largely crystalline hafnia", "design": {"dopant": "Sr", "codopant": "Mg", "share": 75}, "added_cations_1e14_per_cm2": {"Mg": 5.44, "Sr": 1.81}, "method": "Learned potentials made this structure. NEP89 quenched the two films, and PET-MAD relaxed them, and then, with every mass set to 25 u, melted the middle of the stack at 5000 K, held it at 3200 K for 4.5 ps, cooled it to 1400 K in 9 ps and then to 100 K, and relaxed it. r²SCAN at 500 eV (PAW, Γ point, dipole correction) then relaxed it for up to 12 steps, towards 0.12 eV/Å. Atoms tagged 0 stayed where the potentials put them, and those tagged 2 moved as one body. The undoped stacks' and crystalline oxides' values were calculated beforehand in the DFT code, with the same PAW files. A threshold shift is the vacuum step of a blank, which is the same stack with a layer of HfO₂, less this stack's.", "check_against_measurements": "This method missed its check: for six elements, differences between mean shifts were 0.32 V off, where 0.25 was allowed and predicting no change gives 0.44. That supports a large change's direction, and not its size. The other quantities are unchecked. Measured with Sr alone, in other stacks: the most negative of five caps of unknown dose (Kirsch et al., Applied Physics Letters, 2008), whose shifts were 0.25 to 0.6 V in size (Sivasubramani et al., VLSI Symposium 2007).", "limits": "There is no silicon channel, gate metal or fixed charge, and the layer was put at the interface by hand. The potentials have no explicit long-range electrostatics. PET-MAD's energies favour large dipoles more than r²SCAN's do, so it probably exaggerates differences between layers. The slab's free faces can set its gap. The melt's height is fixed by an assumed volume for each oxide, which the added thickness mostly repeats.", "note": "This is one small glass. Its step scatters from glass to glass by 0.6 to 1.2 V, depending on the layer, so only the mean of many is a prediction. A state's shares are as the DFT code divides it among the atoms, and another division would give other shares.", "zero_of_the_shifts": "The blank only adds HfO₂ to HfO₂, which should shift nothing, yet its vacuum step lies 0.26 ± 0.05 V from that of the stack with no layer, for an unknown cause. So the zero of these shifts is unsure by about that much, and those from the blank were mostly more negative than the measured ones.", "threshold_shift_of_all_cells_V": {"mean": -0.595, "standard_error": 0.08, "cells": 128, "mean_from_the_stack_with_no_layer": -0.33}, "r2SCAN": {"vacuum_step_hafnia_less_silica_eV": 0.996, "slab_gap_eV": 3.175, "highest_filled_state_shares": {"O": 0.95, "Si": 0.0, "Hf": 0.05, "Mg": 0.0, "Sr": 0.0}, "lowest_empty_state_shares": {"O": 0.7, "Si": 0.19, "Hf": 0.04, "Mg": 0.06, "Sr": 0.01}, "threshold_shift_V": -2.286, "largest_force_left_eV_per_angstrom": 0.106, "dopants": {"Mg": {"effective_coordination_number": 4.04, "oxygen_bond_angstrom": 1.999, "share_of_its_oxygens_on_Si": 0.35, "share_of_its_oxygens_on_Hf": 0.7}, "Sr": {"effective_coordination_number": 5.76, "oxygen_bond_angstrom": 2.573, "share_of_its_oxygens_on_Si": 0.17, "share_of_its_oxygens_on_Hf": 0.83}}, "Si_O_Si_bridges": 45, "oxygens_on_one_Si": 6, "O_O_bonds": 0}, "structure_from_the_learned_potentials": {"cell_angstrom": [10.5, 10.5, 28.0], "elements": "O O O Si O Si Si Si Si O O O Si O O Si O O Si O Si O O Si O Si O Si O Si O O O O O Si O O Si O Si O O O O O O Si O O O O O O O Si O Si Si Si Si O Si O O O O O Si O O O O Hf O Hf Hf O O O O O O O O O Hf Hf O O O Hf O Hf O O O O Hf O Hf O O O Hf O Hf Hf O O O O Hf Hf Hf O Hf Hf O Hf O O O Hf Hf Hf O O O Hf O Hf O O O O O O O O Hf O O O Mg Mg Sr Mg O O O O Mg Mg Sr O O O O Mg", "tags": "1010011110010111110000110000100011111101010100100001000111101011010101002212212212222111212111222221221121112122122111121111221212211121211112221111111111111111", "positions_angstrom": [[3.169, 5.463, 9.689], [8.64, 5.703, 7.418], [2.42, 9.88, 8.996], [5.654, 4.928, 6.608], [6.681, 10.021, 8.718], [5.972, 0.945, 8.991], [1.51, 3.949, 11.87], [4.186, 6.323, 10.608], [1.764, 4.892, 9.125], [6.353, 4.644, 8.055], [8.553, 8.902, 7.3], [0.698, 2.403, 12.128], [1.719, 0.686, 8.399], [5.372, 1.675, 12.159], [5.753, 6.046, 10.217], [10.366, 9.112, 10.757], [4.645, 0.642, 9.878], [0.328, 10.447, 11.616], [2.967, 1.622, 5.83], [2.766, 3.223, 5.519], [8.082, 9.222, 8.797], [2.188, 3.916, 7.888], [7.657, 8.051, 9.921], [1.377, 1.183, 11.259], [8.873, 7.211, 5.271], [7.969, 4.474, 8.265], [9.904, 9.843, 5.259], [2.728, 4.519, 6.472], [8.076, 1.982, 12.354], [0.227, 0.651, 5.8], [0.451, 7.987, 6.64], [4.494, 1.259, 5.336], [6.348, 3.897, 11.575], [9.422, 9.76, 9.595], [8.144, 4.606, 9.844], [2.506, 8.318, 9.286], [1.304, 1.55, 9.695], [6.855, 8.389, 12.622], [8.563, 2.838, 5.877], [2.819, 0.764, 11.779], [8.208, 5.837, 5.847], [6.911, 1.848, 9.973], [2.876, 1.287, 7.424], [3.014, 3.52, 11.933], [8.455, 3.114, 7.491], [5.592, 3.574, 5.743], [1.008, 5.071, 12.893], [9.53, 8.482, 6.086], [0.432, 0.506, 7.415], [6.58, 5.996, 5.8], [1.726, 0.815, 5.138], [1.086, 8.189, 10.202], [4.114, 5.325, 6.734], [0.811, 6.047, 8.426], [7.326, 1.817, 5.462], [7.846, 7.769, 11.518], [4.703, 9.646, 12.165], [4.383, 0.554, 11.48], [5.521, 9.032, 13.438], [1.43, 6.865, 7.174], [6.752, 2.301, 11.529], [1.761, 5.754, 6.023], [6.98, 5.194, 10.828], [0.949, 4.267, 10.354], [8.563, 4.352, 5.191], [4.501, 8.117, 14.314], [5.712, 1.647, 7.575], [3.737, 7.867, 10.224], [5.797, 2.002, 6.004], [7.85, 6.165, 11.806], [2.737, 7.598, 7.805], [9.898, 2.016, 5.496], [8.273, 3.131, 21.049], [9.747, 10.13, 22.434], [7.035, 8.445, 19.283], [9.749, 3.13, 22.434], [1.91, 8.38, 21.33], [4.752, 5.796, 17.338], [0.543, 4.878, 22.801], [3.023, 6.63, 21.046], [9.362, 5.762, 14.739], [5.744, 6.632, 20.852], [8.602, 1.382, 22.862], [3.351, 4.88, 22.86], [8.271, 6.634, 21.05], [4.066, 0.347, 18.105], [7.234, 3.132, 18.21], [0.745, 9.045, 15.44], [0.542, 8.381, 22.804], [1.877, 6.853, 16.86], [5.743, 10.131, 20.853], [5.853, 10.134, 18.691], [5.69, 2.84, 17.002], [0.965, 6.596, 18.642], [0.496, 3.13, 20.846], [5.791, 1.38, 22.809], [3.025, 3.131, 21.045], [8.602, 8.383, 22.862], [4.497, 3.129, 22.436], [7.136, 10.057, 17.196], [7.16, 1.382, 21.338], [3.35, 1.381, 22.859], [9.893, 2.95, 14.65], [8.609, 0.845, 15.05], [7.162, 4.882, 21.336], [9.27, 2.412, 18.024], [6.037, 6.711, 18.62], [10.06, 1.471, 16.42], [0.494, 10.129, 20.847], [7.005, 4.894, 19.154], [0.494, 6.631, 20.847], [8.603, 4.883, 22.861], [9.674, 1.429, 13.482], [7.158, 8.382, 21.339], [1.912, 4.879, 21.33], [1.664, 1.459, 19.19], [5.112, 4.393, 15.794], [3.73, 7.428, 16.392], [10.442, 4.939, 17.584], [4.494, 10.13, 22.437], [1.896, 8.399, 19.173], [0.565, 0.311, 14.527], [1.818, 4.802, 19.23], [8.959, 6.052, 16.663], [1.911, 1.381, 21.33], [9.747, 6.631, 22.433], [9.32, 8.495, 15.739], [5.791, 4.88, 22.806], [3.842, 3.206, 14.88], [4.494, 6.629, 22.436], [5.746, 3.13, 20.852], [0.664, 3.217, 18.676], [7.285, 7.044, 17.102], [4.781, 8.255, 17.967], [3.349, 8.38, 22.858], [9.734, 7.338, 18.168], [0.542, 1.382, 22.801], [6.877, 1.368, 19.2], [0.337, 10.307, 17.238], [7.838, 4.34, 16.573], [2.171, 10.188, 18.311], [3.022, 10.131, 21.046], [8.271, 10.132, 21.049], [5.79, 8.38, 22.811], [10.358, 6.606, 13.311], [4.553, 4.064, 12.984], [1.509, 4.477, 15.366], [7.698, 9.695, 15.403], [1.31, 7.762, 13.994], [6.255, 4.405, 14.207], [3.622, 5.825, 15.072], [2.622, 9.339, 16.361], [3.078, 6.931, 13.523], [8.423, 8.694, 17.833], [4.443, 1.019, 15.752], [4.079, 6.035, 12.167], [9.452, 8.197, 11.817], [6.097, 10.131, 14.426], [1.187, 2.544, 16.819], [8.168, 4.151, 14.621]]}, "structure_after_r2SCAN": {"cell_angstrom": [10.5, 10.5, 28.0], "elements": "O O O Si O Si Si Si Si O O O Si O O Si O O Si O Si O O Si O Si O Si O Si O O O O O Si O O Si O Si O O O O O O Si O O O O O O O Si O Si Si Si Si O Si O O O O O Si O O O O Hf O Hf Hf O O O O O O O O O Hf Hf O O O Hf O Hf O O O O Hf O Hf O O O Hf O Hf Hf O O O O Hf Hf Hf O Hf Hf O Hf O O O Hf Hf Hf O O O Hf O Hf O O O O O O O O Hf O O O Mg Mg Sr Mg O O O O Mg Mg Sr O O O O Mg", "tags": "1010011110010111110000110000100011111101010100100001000111101011010101002212212212222111212111222221221121112122122111121111221212211121211112221111111111111111", "positions_angstrom": [[3.188, 5.493, 9.67], [8.64, 5.703, 7.418], [2.425, 9.883, 8.971], [5.654, 4.928, 6.608], [6.681, 10.021, 8.718], [5.979, 0.952, 8.994], [1.57, 3.999, 11.87], [4.201, 6.361, 10.592], [1.783, 4.905, 9.128], [6.353, 4.644, 8.055], [8.553, 8.902, 7.3], [0.764, 2.455, 12.109], [1.719, 0.686, 8.399], [5.398, 1.695, 12.132], [5.758, 6.067, 10.183], [10.39, 9.137, 10.732], [4.637, 0.671, 9.851], [0.378, 10.456, 11.572], [2.967, 1.622, 5.83], [2.766, 3.223, 5.519], [8.082, 9.222, 8.797], [2.188, 3.916, 7.888], [7.689, 8.033, 9.893], [1.401, 1.21, 11.259], [8.873, 7.211, 5.271], [7.969, 4.474, 8.265], [9.904, 9.843, 5.259], [2.728, 4.519, 6.472], [8.112, 2.055, 12.305], [0.227, 0.651, 5.8], [0.451, 7.987, 6.64], [4.494, 1.259, 5.336], [6.335, 3.926, 11.552], [9.423, 9.775, 9.58], [8.142, 4.621, 9.837], [2.512, 8.328, 9.279], [1.328, 1.566, 9.685], [6.935, 8.465, 12.573], [8.563, 2.838, 5.877], [2.845, 0.786, 11.769], [8.208, 5.837, 5.847], [6.919, 1.87, 9.951], [2.876, 1.287, 7.424], [3.083, 3.585, 11.919], [8.455, 3.114, 7.491], [5.592, 3.574, 5.743], [1.066, 5.158, 12.844], [9.53, 8.482, 6.086], [0.432, 0.506, 7.415], [6.58, 5.996, 5.8], [1.726, 0.815, 5.138], [1.091, 8.191, 10.168], [4.114, 5.325, 6.734], [0.811, 6.047, 8.426], [7.326, 1.817, 5.462], [7.893, 7.777, 11.496], [4.76, 9.673, 12.11], [4.406, 0.588, 11.457], [5.646, 9.17, 13.389], [1.43, 6.865, 7.174], [6.768, 2.337, 11.513], [1.761, 5.754, 6.023], [6.976, 5.218, 10.82], [0.98, 4.279, 10.35], [8.563, 4.352, 5.191], [4.658, 8.295, 14.327], [5.712, 1.647, 7.575], [3.757, 7.898, 10.196], [5.797, 2.002, 6.004], [7.841, 6.184, 11.793], [2.737, 7.598, 7.805], [9.898, 2.016, 5.496], [8.465, 3.387, 20.957], [9.939, 10.386, 22.341], [7.181, 8.682, 19.188], [9.94, 3.386, 22.341], [2.101, 8.636, 21.238], [4.84, 6.033, 17.302], [0.734, 5.134, 22.709], [3.214, 6.886, 20.954], [9.471, 5.993, 14.7], [5.935, 6.888, 20.76], [8.793, 1.637, 22.77], [3.542, 5.136, 22.768], [8.463, 6.889, 20.958], [4.214, 0.597, 18.041], [7.368, 3.372, 18.181], [0.875, 9.228, 15.412], [0.734, 8.637, 22.712], [1.916, 7.181, 16.735], [5.934, 10.386, 20.76], [5.987, 10.374, 18.633], [5.802, 3.098, 16.99], [1.071, 6.853, 18.578], [0.688, 3.385, 20.753], [5.983, 1.636, 22.717], [3.217, 3.386, 20.953], [8.794, 8.638, 22.77], [4.688, 3.385, 22.344], [7.194, 10.266, 17.082], [7.352, 1.638, 21.245], [3.541, 1.637, 22.767], [10.002, 3.185, 14.574], [8.66, 1.142, 15.087], [7.353, 5.137, 21.244], [9.431, 2.645, 17.997], [6.154, 6.954, 18.563], [10.191, 1.69, 16.41], [0.685, 10.385, 20.754], [7.188, 5.165, 19.065], [0.686, 6.887, 20.755], [8.795, 5.139, 22.769], [9.712, 1.634, 13.5], [7.35, 8.638, 21.247], [2.104, 5.135, 21.238], [1.843, 1.718, 19.101], [5.206, 4.619, 15.775], [3.836, 7.673, 16.367], [10.575, 5.175, 17.526], [4.685, 10.386, 22.344], [2.054, 8.631, 19.078], [0.592, 0.47, 14.461], [1.978, 5.064, 19.126], [9.062, 6.257, 16.63], [2.102, 1.637, 21.238], [9.939, 6.887, 22.341], [9.435, 8.751, 15.684], [5.983, 5.136, 22.714], [3.955, 3.41, 14.848], [4.686, 6.885, 22.344], [5.938, 3.386, 20.76], [0.827, 3.462, 18.624], [7.38, 7.252, 17.01], [4.892, 8.495, 17.921], [3.541, 8.636, 22.766], [9.826, 7.561, 18.115], [0.734, 1.637, 22.709], [7.053, 1.586, 19.107], [0.485, 10.522, 17.183], [7.982, 4.526, 16.522], [2.323, 10.436, 18.248], [3.213, 10.387, 20.954], [8.462, 10.387, 20.957], [5.982, 8.636, 22.719], [10.514, 6.764, 13.288], [4.576, 4.206, 13.018], [1.595, 4.712, 15.347], [7.823, 9.931, 15.324], [1.43, 7.967, 13.906], [6.344, 4.602, 14.176], [3.706, 6.036, 15.049], [2.779, 9.615, 16.274], [3.214, 7.155, 13.51], [8.52, 8.912, 17.724], [4.65, 1.227, 15.712], [4.104, 6.122, 12.157], [9.496, 8.199, 11.777], [6.26, 10.333, 14.266], [1.313, 2.765, 16.742], [8.268, 4.384, 14.579]]}, "run_times": ["melt and quench of 2 cells with the learned potential PET-MAD, 64 runs (160 atoms): 2,382 to 5,599 s each on 4 vCPUs (AMD EPYC, Intel Xeon).", "r²SCAN relaxation, 128 runs (160 atoms): 110 to 929 s each on 16 vCPUs (AMD EPYC, Intel Xeon).", "HSE06 single point, 4 runs (160 atoms): 426 to 671 s each on 16 vCPUs (AMD EPYC)."]}